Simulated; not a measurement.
{"formula": "Ba3Al2N4", "space_group": "C2/c", "property": "band gap under pressure", "method": {"name": "r²SCAN, from cells of slightly less and more volume with the shape and atoms relaxed, at 0 K", "program": "dft", "known_error": "In our tests of r²SCAN on nine mostly stiff crystals without moments, the gap's dE/d ln V was on average 1.0 eV from the measured one and its dE/dP 7 meV per GPa, though a soft crystal's error per GPa can be many times that."}, "notes": ["The remaining notes are on the crystal's structure and ground state.", "The gap in r²SCAN is typically 20 to 30% too narrow, by our tests."], "caution": "The crystal's structure or ground state is in some doubt; see the notes after the results.", "structure": {"cell": {"a": 11.891, "b": 8.98, "c": 5.905, "beta": 93.45}, "sites": [["Ba", "4e", 0, 0.1007, 0.25], ["Ba", "8f", 0.1244, 0.3622, 0.5726], ["Al", "8f", 0.2138, 0.1181, 0.9362], ["N", "8f", 0.1352, 0.2977, 0.0196], ["N", "8f", 0.1871, 0.0514, 0.629]], "relaxed_in": "r²SCAN", "starting_structure": "a guess, made by putting other elements into a known structure and scaling its cell"}, "values": {"gap_slope_with_pressure_meV_per_GPa": 18.5, "gap_slope_with_log_volume_eV": -1.44, "least_direct_gap_slope_with_log_volume_eV": -2.13, "hydrostatic_bulk_modulus_GPa": 78.1}, "ground_state": {"method": "r²SCAN", "program": "dft", "energy_above_hull_meV_per_atom": 91, "band_gap_eV": 1.64, "magnetic_order": "none"}, "notes_on_the_results": {"notes": ["With 2% less and more volume (steps of 0.02 in ln V), and the shape and atoms relaxed, the pressure changes by +1.66 and −1.47 GPa, which is a bulk modulus of 78.1 GPa. Each 1% of volume changes a by 0.42%, b by 0.27% and c by 0.30%, and the angles too.", "The r²SCAN gap changes by +30 meV when squeezed and by −28 meV when stretched, so dE/d ln V is −1.44 eV and dE/dP is 18.5 meV per GPa.", "The least direct gap changes by +45 meV when squeezed and by −40 meV when stretched, so its dE/d ln V is −2.13 eV and its dE/dP is 27.2 meV per GPa.", "The remaining notes are on the crystal's structure and ground state.", "The crystal's relaxation moved far from the starting structure.", "The crystal lies 91 meV per atom above another structure of this formula, one from the Materials Project in space group Pnna."]}, "run_times": {"this_property": ["r²SCAN relaxation in a fixed cell, 7 runs (18 atoms, 147 k-points): from 11 s (1 step) to 40 s (5 steps) on 16 vCPUs, summing to 3.0 min.", "r²SCAN single point with band energies, 3 runs (18 atoms, 30 k-points, bands at 53 k-points): 7 to 10 s each on 16 vCPUs, summing to 27 s.", "Together these used 54 vCPU-minutes."]}}